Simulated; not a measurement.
{"formula": "Sc3O3(AsO4)", "space_group": "R3m", "property": "orbital make-up of the electronic states", "method": {"name": "r²SCAN, with Löwdin's projections of the states", "program": "our DFT code", "known_error": "In our tests on 61 crystals, our DFT code and VASP agreed within 0.05 eV on a centre and 1 point on a share nine times in ten, but another choice of orbitals often changes a share by 10 to 60% of itself, and typically moves a centre by 0.1 eV, or by 0.3 for an early metal's d and 0.7 for a metal's p."}, "notes": ["Our DFT code projects the states on free atoms' orbitals, made orthogonal by Löwdin's method, and our own script averages over energy, so counts and shares are approximate.", "A shell's centre is the mean energy of the middle 80% of its filled states, over all its element's atoms, and its marks are the means around their 10% and 90% points. Its count includes its share of the bonds, so a formally empty shell has one too.", "What a shell has below the lowest energy that is counted, as in the 2s bands of N, O and F, is left out, so its count can be short.", "Energies are from the valence-band top, and states are counted down to −12 eV, or −17 for As 4s. A shell may have gaps between its marks, so its centre is a mean and needn't be a level. Weight in a distant band can pull a mark far out, and the centre too.", "The shares of the highest filled and the lowest empty state are means over any states that are degenerate with them. Those within 0.3 eV can differ, since a flatter band nearby can outweigh that state.", "The rest of the states lies in shells that aren't named, such as most elements' outer s, or in no orbital, as between the atoms. Most metals' empty p shells aren't projected on, so their neighbours' counts and shares take in part of that weight.", "The d shell of Sc is wide enough to take in part of the neighbours' states, so its weight in the filled states can be too high.", "The remaining notes are on the crystal's structure and ground state.", "The gap in r²SCAN is typically 20 to 30% too narrow, by our tests."], "structure": {"cell": {"a": 8.367, "c": 7.399}, "sites": [["Sc", "9b", 0.1306, 0.8694, 0], ["As", "3a", 0, 0, 0.6023], ["O", "3a", 0, 0, 0.8345], ["O", "9b", 0.2071, 0.7929, 0.7722], ["O", "9b", 0.223, 0.777, 0.2047]], "relaxed_in": "r²SCAN", "starting_structure": "a calculated one, made by putting other elements into a structure from the Materials Project or the Crystallography Open Database and relaxing it with the learned potential PET-OMat"}, "values": {"filled_shells": {"Sc 3d": {"electrons_per_atom": 1.2, "centre_eV": -1.92, "lower_mark_eV": -4.0, "upper_mark_eV": -0.8}, "As 4s": {"electrons_per_atom": 0.5, "centre_eV": -8.29, "lower_mark_eV": -8.4, "upper_mark_eV": -8.0}, "As 4p": {"electrons_per_atom": 1.1, "centre_eV": -4.77, "lower_mark_eV": -5.1, "upper_mark_eV": -2.9}, "O 2p": {"electrons_per_atom": 5.0, "centre_eV": -1.82, "lower_mark_eV": -4.6, "upper_mark_eV": -0.4}}, "shares_within_0.3_eV_of_the_valence_band_top_percent": {"O 2p": 95, "Sc 3d": 3, "the rest": 2}, "shares_within_0.3_eV_of_the_conduction_band_bottom_percent": {"Sc 3d": 73, "As 4s": 10, "O 2p": 8, "As 4p": 1, "the rest": 8}, "shares_of_the_highest_filled_state_percent": {"O 2p": 97, "Sc 3d": 2, "the rest": 1}, "shares_of_the_lowest_empty_state_percent": {"Sc 3d": 78, "As 4s": 10, "O 2p": 6, "the rest": 5}}, "ground_state": {"method": "r²SCAN", "program": "our DFT code", "energy_above_hull_meV_per_atom": 61, "magnetic_order": "none"}, "notes_on_the_results": {"notes": ["The remaining notes are on the crystal's structure and ground state.", "Another structure of this formula, one from Alexandria in space group C222_1, lies 43 meV per atom below the crystal."]}, "run_times": {"this_property": ["Our DFT code, r²SCAN single point with density of states (11 atoms, 5×5×5 k-mesh, 11×11×11 k-mesh for the density of states): 12 s on 16 vCPUs (AMD EPYC)."]}}